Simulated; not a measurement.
{"formula": "Rh2SbTe3", "space_group": "Pm", "property": "Mössbauer parameters", "of": {"nucleus": "121Sb"}, "method": {"name": "r²SCAN", "program": "dft", "known_error": "In our tests its isomer shifts missed 16 measured ones by 0.5 mm/s on average, and its quadrupole couplings missed 83 measured ones of various elements, three of them Sb's, by 10% in the median."}, "notes": ["The parameters are for atoms at rest. Velocities are for the γ ray of 37.13 keV. The coupling is eQVzz, for the ground level's tabulated quadrupole moment Q of −543 mb (Stone, IAEA, INDC(NDS)-0833, 2021).", "The isomer shift is against InSb, from the density at the nucleus by a straight line that is fitted to the measured shifts of 16 sites. In our tests that line put InSb itself at +0.47 mm/s, and not at zero. How well it ranks similar crystals hasn't been tested.", "Spin–orbit coupling is left out, which can move the gradients at and beside Sb and Te. In our tests it moved some heavy elements' by next to nothing, and Bi's in Bi₂Se₃ by over half."], "values": {"sites": {"Sb": {"isomer_shift_mm_per_s": -0.81, "quadrupole_coupling_mm_per_s": -12.59, "Vzz_1e21_V_per_m2": 28.7, "asymmetry": 0.15, "Vzz_axis": "towards a neighbouring Te"}}}, "structure": {"cell": {"a": 5.407, "b": 4.073, "c": 6.448, "beta": 90.41}, "sites": [["Rh", "1a", 0, 0, 0], ["Rh", "1b", 0.495, 0.5, 0.5033], ["Sb", "1a", 0.2223, 0, 0.6351], ["Te", "1a", 0.787, 0, 0.3741], ["Te", "1b", 0.2788, 0.5, 0.1352], ["Te", "1b", 0.7192, 0.5, 0.8682]], "relaxed_in": "r²SCAN", "starting_structure": "a guess, made by putting other elements into another crystal's structure, and relaxing or resizing it with learned potentials"}, "ground_state": {"method": "r²SCAN", "program": "dft", "energy_above_hull_meV_per_atom": 22, "magnetic_order": "none"}, "notes_on_the_results": {"notes": ["By Löwdin's projections, Sb's valence shell holds 1.72 s and 3.19 p electrons, of which the p orbital along the axis of Vzz holds 0.89 electrons, and the two across it 1.15 each on average. These counts move charge from anions to cations, so they compare only between sites with like neighbours, and to about 0.03 electron. In our tests such counts followed large changes of a gradient, but not always those of about 10%. In a few test crystals an s electron was worth about −19 mm/s of shift, and a p electron +1."]}, "run_times": {"this_property": ["r²SCAN single point with electric field gradients, 2 runs (6 atoms): 23 s (1,232 k-points) and 47 s (2,772 k-points) on 16 vCPUs (AMD EPYC).", "r²SCAN single point (6 atoms, 630 k-points): 63 s on 4 vCPUs (AMD EPYC).", "Together these used 23 vCPU-minutes."]}}